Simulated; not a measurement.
{"material": "Sr on Cd₂SeTe(110)", "family": "semiconductors under one contact", "design": {"semiconductor": "Cd2SeTe", "face": "(110)", "contact": "Sr"}, "name": "Sr on Cd₂SeTe(110)", "semiconductor": "Cd2SeTe", "semiconductor_face": "(110)", "contact": "Sr", "contact_structure": "fcc", "contact_space_group": "Fm-3m", "spin": "none, so any magnetic order is left out", "terminating_element": null, "segregated_element": null, "method": "Periodic cells of alternating semiconductor and contact, each with two interfaces and its own orientation of the contact, which takes the strain. The learned potential PET-MAD chose each cell's endings and arrangement. Our DFT code then relaxed all but the semiconductor's middle in r²SCAN (PAW, 480 eV). A barrier joins r²SCAN's Fermi level to the bulk's HSE06 band edges through the electrostatic potential in that middle, with spin–orbit coupling in the valence edge. It and the interface energy are means of the cell's two interfaces. The interface energy is against the bulk semiconductor and the strained contact, whose strain energy is the learned potential's, at the chemical potentials given, which are in the middle of any range that is left free, and against the pure element for any added atoms. That with no reservoir has each cell at the potentials that favour it least, of those that the two crystals allow with the difference between the two mixed elements held as given. A relaxation has settled once its forces are under 0.12 eV/Å and the next step promises under 0.03 eV, or once they are under 0.35 eV/Å and two steps have gained under 0.03 eV.", "check_against_measurements": {"summary": "The calculated electron barriers were compared with 84 published values, for cleanly laid metals and a few silicides on 16 semiconductors, and their difference between two semiconductors under one contact was 0.42 eV off (root mean square), or 0.38 eV without two partly finished cases. Diamond, SiC, GaN and ZnO were then set aside, as their barriers had been 0.6 to 1.2 eV off in separate checks of changing the contact, and on the other eleven it was 0.30 eV off, against 0.58 eV for predicting none, with barriers that were 0.16 eV too low on average, and nearly 0.4 eV on ZnS, ZnTe and CdTe. The difference between two contacts on one III–V crystal was worse than predicting none, and so was that between two nitrides or other such compounds on Si or Ge. On Ge, counting a later comparison, six of the seven contacts that were calculated under 0.35 eV measure 0.49 to 0.60. The ordered alloys, InAs, GaSb, AlSb, AlP, BP, BAs, BeTe, CdSe, the polar faces of CdS, compound contacts on any of these but Si and Ge, hole barriers, interface energies and the effect of changing the face are unchecked.", "properties": {"electron barrier": {"bar": "missed, with an error in a change of 0.42 eV, against a bar of 0.40 and 1.50 for predicting no change, once two partly finished cases are counted", "least_change_taken_as_resolved": "0.45 eV"}}, "failed": {"a barrier's change between two contacts on one III–V crystal": "an error in a change of 0.22 eV, against a bar of 0.40 and 0.17 for predicting no change", "a barrier's change between two nitrides or other such compounds on Si or Ge": "an error in a change of 0.36 eV, against a bar of 0.40 and 0.26 for predicting no change"}}, "notes": ["every interface is clean and at 0 K; the search lets the outer 3 to 4 Å of each crystal mix, which for a reactive metal can take up most or all of the contact, as that may be only 11 Å thick", "the search is short and can miss the lowest arrangement, and the barriers have no image lowering or band bending", "the k-mesh is shifted to leave out the zone's centre, so states at a band's very edge aren't sampled; a negative barrier means that the Fermi level lies in the band, and its size is rough", "VASP supplied the band edges' small steps from the k-mesh to the true extrema, and the spin–orbit shift", "the two mixed elements' chemical potentials differ as the energies of formation of CdSe and CdTe do, or as nearly as the contact allows", "Cd₂SeTe is an ordered crystal, which stands for the alloy with equal parts", "a parent compound's calculated gap is 0.2 to 0.4 eV too narrow, so this crystal's is probably narrower than the real alloy's"], "caution": "Some of these results are doubtful; see the notes after them.", "electron_barrier_eV": -0.5, "hole_barrier_eV": 1.59, "hse06_band_gap_eV": 1.1, "interface_energy_J_per_m2": -4.01, "interface_energy_with_no_reservoir_J_per_m2": -3.61, "values_are": "means over the cells", "cells_without_a_result": 0, "barrier_standard_error_eV": 0.12, "barrier_standard_error_is": "from the difference between a cell's two interfaces", "chemical_potentials_against_the_elements_eV": {"Cd": -0.55, "Se": -0.95, "Te": -0.55, "Sr": 0.0}, "cells": [{"contact_face": "(110)", "contact_strains_percent": [4.3, 3.7], "area_angstrom2": 56.9, "formula": "Cd24Se14Sr15Te15", "electron_barrier_eV": -0.4, "hole_barrier_eV": 1.5, "interface_energy_J_per_m2": -4.14, "rough_electron_barriers_at_the_semiconductors_upper_and_lower_faces_from_the_field_in_its_middle_eV": [-0.65, -0.16], "k_mesh": [4, 4, 1], "largest_force_eV_per_angstrom": 0.098, "relaxation_settled": true, "thickest_mixed_layer_angstrom": 7.1, "contact_atoms": 15, "contact_atoms_over_3.6_angstrom_from_the_semiconductors": 0, "structure_from_the_learned_potential": {"lattice_angstrom": [[4.501, 6.324, 0.0], [-4.501, 6.324, 0.0], [-0.79, 4.835, 40.732]], "species": ["Te", "Se", "Sr", "Sr", "Te", "Cd", "Te", "Sr", "Cd", "Sr", "Se", "Sr", "Cd", "Te", "Te", "Cd", "Cd", "Se", "Cd", "Se", "Cd", "Cd", "Te", "Cd", "Te", "Se", "Cd", "Se", "Cd", "Cd", "Te", "Cd", "Te", "Se", "Cd", "Se", "Cd", "Cd", "Te", "Cd", "Te", "Se", "Cd", "Se", "Cd", "Cd", "Te", "Cd", "Te", "Cd", "Sr", "Se", "Cd", "Sr", "Se", "Cd", "Se", "Se", "Sr", "Sr", "Sr", "Sr", "Te", "Te", "Sr", "Sr", "Sr", "Sr"], "cartesian_positions_angstrom": [[-2.02, 8.873, -18.221], [-1.959, 2.563, -18.206], [0.224, 2.606, -15.876], [0.309, 8.802, -15.994], [-4.253, 5.705, -15.705], [1.342, 5.756, -14.665], [-1.85, 8.762, -13.563], [-1.794, 5.457, -13.43], [1.632, 8.204, -13.012], [0.11, 1.478, -11.812], [0.549, 11.299, -11.151], [2.089, 4.698, -11.191], [-1.462, 3.994, -10.526], [-2.298, 8.299, -9.193], [2.229, 7.723, -9.222], [-0.344, 6.192, -9.162], [-4.259, 6.291, -8.685], [0.049, 10.973, -6.702], [2.164, 3.333, -6.68], [-0.07, 4.818, -6.78], [-2.183, 3.154, -6.796], [0.0, 12.537, -4.5], [-2.25, 7.905, -4.5], [0.0, 6.213, -4.5], [2.25, 7.905, -4.5], [0.0, 11.068, -2.25], [2.25, 3.273, -2.25], [0.0, 4.744, -2.25], [-2.25, 3.273, -2.25], [0.0, 12.537, 0.0], [-2.25, 7.905, 0.0], [0.0, 6.213, 0.0], [2.25, 7.905, 0.0], [0.0, 11.068, 2.25], [2.25, 3.273, 2.25], [0.0, 4.744, 2.25], [-2.25, 3.273, 2.25], [0.0, 12.537, 4.5], [-2.25, 7.905, 4.5], [0.0, 6.213, 4.5], [2.25, 7.905, 4.5], [-0.035, 11.043, 6.766], [2.27, 3.193, 6.762], [0.068, 4.718, 6.722], [-2.23, 3.287, 6.726], [4.336, 6.234, 8.909], [-2.234, 7.7, 8.973], [0.032, 5.782, 9.136], [2.464, 8.381, 9.261], [0.134, 3.107, 11.049], [-0.194, 8.592, 11.13], [-0.192, 11.543, 11.435], [1.642, 5.573, 11.442], [-2.525, 4.283, 13.478], [1.609, 7.566, 13.338], [1.438, 1.192, 12.653], [-0.538, 4.214, 15.699], [-0.354, 10.55, 15.608], [-0.608, 1.026, 15.382], [-0.532, 7.402, 15.438], [1.809, 4.223, 17.529], [-2.74, 4.214, 17.78], [-2.806, 7.405, 17.857], [1.734, 7.357, 17.952], [-0.445, 1.031, 20.286], [-0.61, 7.426, 20.253], [1.738, 4.131, 22.573], [-2.758, 4.325, 22.588]]}, "structure_relaxed_in_r2scan": {"lattice_angstrom": [[4.501, 6.324, 0.0], [-4.501, 6.324, 0.0], [-0.744, 4.711, 40.857]], "species": ["Te", "Se", "Sr", "Sr", "Te", "Cd", "Te", "Sr", "Cd", "Sr", "Se", "Sr", "Cd", "Te", "Te", "Cd", "Cd", "Se", "Cd", "Se", "Cd", "Cd", "Te", "Cd", "Te", "Se", "Cd", "Se", "Cd", "Cd", "Te", "Cd", "Te", "Se", "Cd", "Se", "Cd", "Cd", "Te", "Cd", "Te", "Se", "Cd", "Se", "Cd", "Cd", "Te", "Cd", "Te", "Cd", "Sr", "Se", "Cd", "Sr", "Se", "Cd", "Se", "Se", "Sr", "Sr", "Sr", "Sr", "Te", "Te", "Sr", "Sr", "Sr", "Sr"], "cartesian_positions_angstrom": [[-2.11, 9.0, -18.273], [-2.023, 2.698, -18.294], [0.155, 2.693, -15.844], [0.24, 8.884, -16.048], [-4.283, 5.786, -15.816], [1.374, 5.926, -14.657], [-1.891, 8.746, -13.591], [-1.822, 5.462, -13.513], [1.973, 8.398, -13.236], [0.212, 1.38, -11.689], [0.527, 11.208, -11.102], [2.048, 4.684, -11.188], [-1.445, 3.867, -10.751], [-2.284, 8.234, -9.137], [2.241, 7.665, -9.138], [-0.369, 6.021, -9.217], [-4.302, 6.24, -8.659], [0.068, 10.937, -6.636], [2.156, 3.351, -6.71], [-0.075, 4.798, -6.717], [-2.157, 3.124, -6.856], [0.0, 12.537, -4.5], [-2.25, 7.905, -4.5], [0.0, 6.213, -4.5], [2.25, 7.905, -4.5], [0.0, 11.068, -2.25], [2.25, 3.273, -2.25], [0.0, 4.744, -2.25], [-2.25, 3.273, -2.25], [0.0, 12.537, 0.0], [-2.25, 7.905, 0.0], [0.0, 6.213, 0.0], [2.25, 7.905, 0.0], [0.0, 11.068, 2.25], [2.25, 3.273, 2.25], [0.0, 4.744, 2.25], [-2.25, 3.273, 2.25], [0.0, 12.537, 4.5], [-2.25, 7.905, 4.5], [0.0, 6.213, 4.5], [2.25, 7.905, 4.5], [-0.012, 11.046, 6.738], [2.281, 3.225, 6.741], [0.073, 4.713, 6.685], [-2.211, 3.267, 6.763], [4.383, 6.245, 8.896], [-2.18, 7.695, 8.867], [0.065, 5.758, 9.13], [2.53, 8.412, 9.314], [0.322, 3.094, 10.976], [-0.259, 8.594, 11.149], [-0.116, 11.568, 11.402], [1.696, 5.578, 11.447], [-2.588, 4.251, 13.584], [1.567, 7.545, 13.346], [1.4, 1.187, 12.767], [-0.558, 4.198, 15.744], [-0.384, 10.529, 15.664], [-0.665, 0.994, 15.476], [-0.569, 7.384, 15.481], [1.775, 4.206, 17.642], [-2.749, 4.203, 17.866], [-2.841, 7.384, 17.892], [1.682, 7.349, 17.976], [-0.495, 1.054, 20.331], [-0.638, 7.387, 20.305], [1.659, 4.129, 22.495], [-2.773, 4.333, 22.626]]}}, {"contact_face": "(110)", "contact_strains_percent": [4.3, 3.7], "area_angstrom2": 85.4, "formula": "Cd32Se19Sr21Te21", "electron_barrier_eV": -0.59, "hole_barrier_eV": 1.68, "interface_energy_J_per_m2": -3.89, "depth_of_the_deepest_atom_whose_bonding_differs_from_the_bulks_angstrom": 4.9, "k_mesh": [4, 2, 1], "largest_force_eV_per_angstrom": 0.085, "relaxation_settled": true, "thickest_mixed_layer_angstrom": 5.2, "contact_atoms": 21, "contact_atoms_over_3.6_angstrom_from_the_semiconductors": 0, "structure_from_the_learned_potential": {"lattice_angstrom": [[4.501, 6.324, 0.0], [-9.002, 6.324, 0.0], [2.711, -1.402, 37.528]], "species": ["Te", "Se", "Sr", "Sr", "Se", "Se", "Sr", "Se", "Sr", "Sr", "Te", "Sr", "Cd", "Cd", "Te", "Cd", "Cd", "Te", "Cd", "Se", "Cd", "Se", "Cd", "Se", "Cd", "Cd", "Te", "Cd", "Te", "Cd", "Te", "Se", "Cd", "Se", "Cd", "Se", "Cd", "Cd", "Te", "Cd", "Te", "Cd", "Te", "Se", "Cd", "Se", "Cd", "Se", "Cd", "Cd", "Te", "Cd", "Te", "Cd", "Te", "Se", "Cd", "Se", "Cd", "Se", "Cd", "Cd", "Cd", "Cd", "Te", "Te", "Te", "Cd", "Se", "Sr", "Cd", "Se", "Sr", "Cd", "Sr", "Te", "Te", "Sr", "Se", "Sr", "Sr", "Sr", "Sr", "Sr", "Te", "Te", "Te", "Sr", "Sr", "Sr", "Sr", "Sr", "Sr"], "cartesian_positions_angstrom": [[-6.639, 7.812, -16.146], [-0.653, 10.001, -16.06], [1.53, 3.728, -14.034], [0.074, 7.871, -13.994], [-1.498, 2.746, -13.924], [-4.42, 11.093, -13.947], [-5.873, 5.689, -13.624], [-2.942, 6.876, -13.803], [3.633, 6.966, -11.83], [-3.847, 9.068, -11.688], [-6.881, 8.026, -11.461], [-2.067, 4.937, -11.474], [-0.476, 9.52, -11.189], [1.419, 4.614, -10.867], [-2.338, 2.311, -9.438], [-4.845, 5.509, -9.474], [-5.16, 11.282, -9.223], [-2.232, 7.746, -9.222], [0.326, 6.405, -8.996], [-4.559, 4.788, -6.76], [-2.096, 9.405, -6.838], [-4.355, 10.986, -6.69], [2.269, 3.646, -6.283], [0.018, 4.841, -6.788], [-2.308, 3.324, -6.738], [-4.501, 6.213, -4.5], [-2.25, 7.905, -4.5], [-4.501, 12.537, -4.5], [-6.751, 7.905, -4.5], [0.0, 6.213, -4.5], [2.25, 7.905, -4.5], [-4.501, 4.744, -2.25], [-2.25, 9.598, -2.25], [-4.501, 11.068, -2.25], [2.25, 3.273, -2.25], [0.0, 4.744, -2.25], [-2.25, 3.273, -2.25], [-4.501, 6.213, 0.0], [-2.25, 7.905, 0.0], [-4.501, 12.537, 0.0], [-6.751, 7.905, 0.0], [0.0, 6.213, 0.0], [2.25, 7.905, 0.0], [-4.501, 4.744, 2.25], [-2.25, 9.598, 2.25], [-4.501, 11.068, 2.25], [2.25, 3.273, 2.25], [0.0, 4.744, 2.25], [-2.25, 3.273, 2.25], [-4.501, 6.213, 4.5], [-2.25, 7.905, 4.5], [-4.501, 12.537, 4.5], [-6.751, 7.905, 4.5], [0.0, 6.213, 4.5], [2.25, 7.905, 4.5], [-4.481, 4.752, 6.776], [-2.287, 9.65, 6.686], [-4.602, 11.034, 6.823], [2.247, 3.046, 6.893], [0.098, 4.665, 6.622], [-2.242, 3.324, 6.614], [4.324, 6.268, 8.93], [-4.125, 6.16, 8.964], [-0.413, 5.586, 9.041], [-2.077, 8.129, 9.063], [-6.611, 7.628, 9.323], [-1.559, 2.432, 9.249], [1.429, 6.568, 10.717], [3.576, 5.097, 11.451], [0.901, 3.318, 11.568], [-4.38, 8.58, 11.347], [-3.828, 5.203, 11.626], [-6.861, 5.115, 11.926], [-2.722, 2.677, 11.97], [-1.482, 7.262, 12.128], [-7.581, 7.478, 14.172], [-0.221, 5.244, 14.309], [2.782, 6.554, 14.148], [-1.718, 9.549, 14.494], [-3.357, 4.293, 14.572], [-4.594, 8.614, 14.553], [-0.941, 7.488, 16.726], [-6.943, 5.348, 16.695], [0.585, 3.218, 16.718], [-5.49, 10.794, 16.716], [-2.409, 2.132, 16.812], [-3.958, 6.468, 16.906], [-4.737, 8.728, 19.172], [2.765, 6.439, 19.272], [-3.154, 4.231, 19.176], [0.46, 3.387, 21.481], [-0.87, 7.578, 21.464], [-7.052, 5.467, 21.469]]}, "structure_relaxed_in_r2scan": {"lattice_angstrom": [[4.501, 6.324, 0.0], [-9.002, 6.324, 0.0], [2.513, -1.466, 37.523]], "species": ["Te", "Se", "Sr", "Sr", "Se", "Se", "Sr", "Se", "Sr", "Sr", "Te", "Sr", "Cd", "Cd", "Te", "Cd", "Cd", "Te", "Cd", "Se", "Cd", "Se", "Cd", "Se", "Cd", "Cd", "Te", "Cd", "Te", "Cd", "Te", "Se", "Cd", "Se", "Cd", "Se", "Cd", "Cd", "Te", "Cd", "Te", "Cd", "Te", "Se", "Cd", "Se", "Cd", "Se", "Cd", "Cd", "Te", "Cd", "Te", "Cd", "Te", "Se", "Cd", "Se", "Cd", "Se", "Cd", "Cd", "Cd", "Cd", "Te", "Te", "Te", "Cd", "Se", "Sr", "Cd", "Se", "Sr", "Cd", "Sr", "Te", "Te", "Sr", "Se", "Sr", "Sr", "Sr", "Sr", "Sr", "Te", "Te", "Te", "Sr", "Sr", "Sr", "Sr", "Sr", "Sr"], "cartesian_positions_angstrom": [[-6.442, 7.951, -16.099], [-0.442, 10.099, -16.076], [1.815, 3.873, -13.886], [0.305, 7.935, -13.979], [-1.237, 2.858, -13.97], [-4.167, 11.211, -13.963], [-5.646, 5.784, -13.67], [-2.721, 6.944, -13.868], [4.105, 7.138, -11.898], [-3.568, 9.143, -11.752], [-6.486, 8.064, -11.417], [-1.973, 4.89, -11.641], [-0.321, 9.566, -10.985], [1.2, 5.864, -11.253], [-2.305, 2.274, -9.594], [-4.508, 5.691, -9.469], [-5.751, 11.321, -9.418], [-2.189, 7.857, -9.131], [-0.033, 5.661, -8.851], [-4.63, 4.811, -6.758], [-2.291, 9.538, -6.818], [-4.496, 11.154, -6.831], [2.283, 3.64, -6.316], [-0.162, 4.526, -6.484], [-2.549, 3.142, -6.879], [-4.501, 6.213, -4.5], [-2.25, 7.905, -4.5], [-4.501, 12.537, -4.5], [-6.751, 7.905, -4.5], [0.0, 6.213, -4.5], [2.25, 7.905, -4.5], [-4.501, 4.744, -2.25], [-2.25, 9.598, -2.25], [-4.501, 11.068, -2.25], [2.25, 3.273, -2.25], [0.0, 4.744, -2.25], [-2.25, 3.273, -2.25], [-4.501, 6.213, 0.0], [-2.25, 7.905, 0.0], [-4.501, 12.537, 0.0], [-6.751, 7.905, 0.0], [0.0, 6.213, 0.0], [2.25, 7.905, 0.0], [-4.501, 4.744, 2.25], [-2.25, 9.598, 2.25], [-4.501, 11.068, 2.25], [2.25, 3.273, 2.25], [0.0, 4.744, 2.25], [-2.25, 3.273, 2.25], [-4.501, 6.213, 4.5], [-2.25, 7.905, 4.5], [-4.501, 12.537, 4.5], [-6.751, 7.905, 4.5], [0.0, 6.213, 4.5], [2.25, 7.905, 4.5], [-4.477, 4.776, 6.763], [-2.257, 9.636, 6.736], [-4.586, 10.993, 6.762], [2.217, 3.057, 6.922], [0.088, 4.663, 6.584], [-2.242, 3.332, 6.643], [4.209, 6.14, 8.948], [-4.172, 6.199, 8.998], [-0.387, 5.422, 9.126], [-2.071, 8.109, 9.071], [-6.68, 7.624, 9.297], [-1.576, 2.29, 9.169], [1.317, 6.692, 10.87], [3.585, 5.049, 11.474], [0.847, 3.366, 11.664], [-4.404, 8.588, 11.246], [-3.895, 5.196, 11.58], [-6.88, 5.13, 12.001], [-2.426, 2.799, 11.954], [-1.519, 7.24, 12.188], [-7.557, 7.493, 14.23], [-0.198, 5.342, 14.47], [2.768, 6.65, 14.061], [-1.711, 9.564, 14.505], [-3.326, 4.309, 14.515], [-4.605, 8.692, 14.505], [-0.923, 7.53, 16.816], [-6.926, 5.359, 16.774], [0.616, 3.239, 16.825], [-5.479, 10.858, 16.672], [-2.398, 2.2, 16.802], [-3.958, 6.528, 16.843], [-4.739, 8.761, 19.174], [2.782, 6.464, 19.258], [-3.144, 4.31, 19.169], [0.504, 3.405, 21.359], [-0.861, 7.623, 21.393], [-7.043, 5.497, 21.334]]}}], "notes_on_the_results": {"notes": ["in cells 1 and 2 the two interfaces together are rich in the semiconductor's anions, as the search could choose among a face's endings and add atoms; a real contact with fewer to draw on could have another barrier", "in cells 1 and 2 none of the contact's atoms is clear of the semiconductor's, so the Fermi level is the reacted layer's, which needn't be a metal", "at electron barriers under 0.14 eV the Fermi level is inside r²SCAN's own conduction band, whose electrons may hold the barrier up", "in all of its cells the two crystals have mixed, so the interface isn't abrupt: the barrier there is that of the mixed layer found, and not of the contact's own crystal and face, and the interface energy includes the heat of that reaction, as far as this thin cell and short search let it go", "the search could add or remove atoms at the chemical potentials given, as if from a reservoir, and the interface energy includes what that gained; had the two crystals been their only source, with pure elements left over or the alloy's proportions shifted, the same cells would give −3.61 J/m², or less if those elements reacted in turn"]}, "run_times": ["structure search with the learned potential PET-MAD, 3 runs (68 to 128 atoms): 428 to 734 s each on 16 vCPUs (AMD EPYC, Intel Xeon).", "r²SCAN relaxation in our DFT code, 2 runs (68 to 93 atoms): 92 to 259 s each on 16 vCPUs (AMD EPYC).", "r²SCAN single point in our DFT code (68 atoms): 382 s on 16 vCPUs (AMD EPYC).", "r²SCAN single point in our DFT code (93 atoms): 97 s on 16 vCPUs (AMD EPYC)."]}